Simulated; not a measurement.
{"formula": "Ca4PrO(BO3)3", "space_group": "Cm", "property": "the electronic and static permittivities, Born charges and optical vibrations at Γ", "method": {"name": "the dielectric response, starting from the crystal as relaxed in PBE+D3", "program": "our DFT code", "run_in": "PBE+D3", "as_run": ["Our DFT code calculated the response to a field and the vibrations at Γ by perturbation theory in PBE+D3, for the relaxed crystal."], "by_quantity": ["birefringence: PBE+D3, of the electrons alone, at long wavelengths; in size", "refractive index: PBE+D3, of the electrons alone, at long wavelengths"], "in_general": "Perturbation theory gives the electronic permittivity and, except in most magnets, the Born charges. Where it can't take the ground state's functional, another stands in. Harmonic vibrations give the ions' part. Against measurements, r²SCAN's electronic permittivity was typically 5% off (HSE06's 2%), at worst 31% high or 66% low, and the top frequency 3%. Across 120 crystals, r²SCAN's static permittivity was typically 4% off below 20, and 21% above. Our DFT code gives the electrons' response and force constants. A repeat uses VASP. Our own scripts take slopes where runs give only forces or Berry phases, impose symmetry and sum rules, find the modes, and apply Gonze and Lee's formulas.", "caveats": ["Our PAW files hold the 4f electrons of Pr in the core, as those of a trivalent ion, so its 4f moments and levels are left out unless a method treats that shell by name."]}, "notes": ["Our DFT code calculated the response to a field and the vibrations at Γ by perturbation theory in PBE+D3, for the relaxed crystal."], "caution": "Some of these results are doubtful; see the notes after them.", "values": {"electronic_permittivity": 3.23, "static_permittivity": null, "refractive_index": 1.798, "birefringence": 0.04, "lowest_optical_vibration_at_Γ_in_cm⁻¹": -24, "highest_vibration_at_Γ_without_the_longitudinal_shift_in_cm⁻¹": 1316, "highest_vibration_at_Γ_with_the_longitudinal_shift_in_cm⁻¹": 1327}, "structure": {"cell": {"a": 8.141, "b": 16.025, "c": 3.614, "beta": 101.32}, "sites": [["Ca", "4b", 0, 0.1137, 0], ["Ca", "4b", 0.1272, 0.3183, 0.3353], ["Pr", "2a", 0.3549, 0, 0.6658], ["B", "2a", 0.7396, 0, 0.3753], ["B", "4b", 0.312, 0.1954, 0.7571], ["O", "2a", 0.1741, 0, 0.0842], ["O", "2a", 0.5663, 0, 0.2752], ["O", "4b", 0.1576, 0.8304, 0.5575], ["O", "4b", 0.3249, 0.4249, 0.425], ["O", "4b", 0.324, 0.2703, 0.9488], ["O", "4b", 0.4538, 0.1464, 0.76]], "relaxed_in": "PBE+D3", "starting_structure": "a measured one from the Crystallography Open Database"}, "notes_on_the_results": {"notes": ["Electronic permittivity ε∞, with the ions held: 3.26 along b, and from 3.15 to 3.29 in the plane of a and c, with a mean of 3.23. Well below the gap and above the vibrations, the mean gives a refractive index of 1.798, and the birefringence is 0.040.", "Born charges in e, as means over directions, with their range over an element's sites: Ca +2.42 to +2.47, Pr +3.85, B +1.90 to +2.09, O −2.41 to −1.86.", "The static permittivity is too unsure to count as a result. A polar vibration, at 24i cm⁻¹, is too near zero to tell whether the crystal would distort, since for such a vibration a real frequency under 26 cm⁻¹ can't be told from an imaginary one. From the electrons and the real vibrations alone, the static permittivity would be 14.6 along b, and from 9.18 to 11.2 in the plane of a and c, with a mean of 11.7.", "Optical vibrations at Γ, without the longitudinal shift, run from 24i to 1316 cm⁻¹, and number 51. The lowest one's kinetic energy is 52% O, 24% Pr and 24% Ca, and the highest one's 70% B and 29% O. With the field that a long polar wave brings, the highest frequency in any direction is 1327 cm⁻¹.", "By site, the lowest vibration's kinetic energy is 24% Pr, 21% O3, 16% Ca2 and 15% O5."], "on_the_method": {"caveats": ["The static permittivity is too unsure to count as a result. A polar vibration, at 24i cm⁻¹, is too near zero to tell whether the crystal would distort, since for such a vibration a real frequency under 26 cm⁻¹ can't be told from an imaginary one."]}}, "run_times": {"this_calculation": ["Our DFT code, PBE+D3 DFPT Γ-point phonons, permittivity and Born charges with their ground state (18 atoms, 48 k-points): 2.1 min on 16 vCPUs (AMD EPYC)."]}}